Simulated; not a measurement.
{"formula": "MgMn3Cl8", "space_group": "R-3m", "property": "band gap", "method": {"name": "HSE06, without phonons or spin–orbit coupling", "program": "dft"}, "notes": ["Whether the gap is direct is judged in the zone of the magnetic cell, which is twice as large as the crystal's primitive cell and folds its bands.", "Excitations within a partly filled d shell can absorb light far below this gap.", "The remaining notes are on the crystal's structure and ground state.", "r²SCAN+U+rVV10 can choose the wrong magnetic order, or give one to a crystal that really has none."], "values": {"band_gap_eV": 4.84, "gap_type": "direct", "least_direct_gap_eV": 4.84, "sizes_of_the_largest_moments_within_atomic_spheres_μB": {"Mn": 4.5}}, "structure": {"cell": {"a": 7.35, "c": 17.452}, "sites": [["Mg", "3a", 0, 0, 0], ["Mn", "9e", 0.5, 0, 0], ["Cl", "6c", 0, 0, 0.2536], ["Cl", "18h", 0.1645, 0.8355, 0.0792]], "relaxed_in": "r²SCAN+U+rVV10 (U = 1.7 eV on Mn)", "starting_structure": "a calculated one from the Alexandria database"}, "ground_state": {"method": "r²SCAN+U+rVV10", "program": "dft", "energy_above_hull_meV_per_atom": 1, "band_gap_eV": 4.07, "magnetic_order": "antiferromagnetic"}, "notes_on_the_results": {"notes": ["The remaining notes are on the crystal's structure and ground state.", "The crystal's relaxation began in space group C2/m with 12 atoms in the primitive cell, and ended within 0.03 Å of the higher symmetry of space group R-3m."], "on_the_method": {"known_error": "We have no test on such salts of divalent manganese, and in our tests on ten ionic halides without moments, to which it gave 4 to 6 eV, HSE06 was 1.1 to 2.6 eV narrower than the measured band gap."}}, "run_times": {"this_property": ["HSE06 single point with band energies (24 atoms, 15 k-points, bands at 5 k-points, spin-polarised): 48 s on 16 vCPUs (AMD EPYC)."]}}